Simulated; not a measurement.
{"material": "amorphous SiO₂/largely crystalline HfO₂ with an oxide layer of 50% Ca and 50% Mg, at 10.9×10¹⁴ cations/cm²", "family": "thinner and thicker dipole layers between amorphous silica and largely crystalline hafnia", "design": {"dopant": "Ca", "codopant": "Mg", "share": 50, "cations": 12}, "added_cations_1e14_per_cm2": {"Ca": 5.44, "Mg": 5.44}, "method": "Learned potentials made this structure. NEP89 quenched the two films, and PET-MAD relaxed them, and then, with every mass set to 25 u, melted the middle of the stack at 5000 K, held it at 3200 K for 4.5 ps, cooled it to 1400 K in 9 ps and then to 100 K, and relaxed it. r²SCAN at 500 eV (PAW, Γ point, dipole correction) then relaxed it for up to 12 steps, towards 0.12 eV/Å. Atoms tagged 0 stayed where the potentials put them, and those tagged 2 moved as one body. The undoped stacks' and crystalline oxides' values were calculated beforehand in the DFT code, with the same PAW files. A threshold shift is the vacuum step of a blank, which is the same stack with a layer of HfO₂, less this stack's. The blank's layer has as many cations as this one. What HSE06 adds to the blank is taken from a blank with eight. No cell was tested for whether bonds still join the silica to the hafnia.", "check_against_measurements": "At this dose the method failed its check. With La, Al and Y, mean shifts from the blank were 0.37 V off, where predicting no shift gives 0.29, though the three came out in the measured order. From the stack with no layer, which wasn't the check's zero, they were 0.20 V off. The measured values were interpolated or scaled from other doses, and the other elements and quantities are unchecked at this one. No measured shift was compared for Ca. Measured with Mg alone, in other stacks: −0.2 V (Ritzenthaler et al., ICICDT 2015) and −0.5 V (Sato et al., VLSI Symposium 2008), both at unknown doses.", "limits": "There is no silicon channel, gate metal or fixed charge, and the layer was put at the interface by hand. The potentials have no explicit long-range electrostatics. PET-MAD's energies favour large dipoles more than r²SCAN's do, so it probably exaggerates differences between layers. The slab's free faces can set its gap. The melt's height is fixed by an assumed volume for each oxide, which the added thickness mostly repeats.", "note": "This is one small glass. Its step scatters from glass to glass by 0.6 to 1.2 V, depending on the layer, so only the mean of many is a prediction. A state's shares are as the DFT code divides it among the atoms, and another division would give other shares.", "zero_of_the_shifts": "The blank only adds HfO₂ to HfO₂, which should shift nothing, yet its vacuum step lies 0.41 ± 0.05 V from that of the stack with no layer, for an unknown cause. So the zero of these shifts is unsure by about that much, and those from the blank were mostly more negative than the measured ones.", "threshold_shift_of_all_cells_V": {"mean": -1.0, "standard_error": 0.08, "cells": 127, "mean_from_the_stack_with_no_layer": -0.579}, "r2SCAN": {"vacuum_step_hafnia_less_silica_eV": -1.491, "slab_gap_eV": 3.948, "highest_filled_state_shares": {"Si": 0.03, "O": 0.94, "Hf": 0.0, "Mg": 0.01, "Ca": 0.02}, "lowest_empty_state_shares": {"Si": 0.0, "O": 0.4, "Hf": 0.6, "Mg": 0.0, "Ca": 0.01}, "threshold_shift_V": -0.736, "largest_force_left_eV_per_angstrom": 0.196, "dopants": {"Ca": {"effective_coordination_number": 5.38, "oxygen_bond_angstrom": 2.343, "share_of_its_oxygens_on_Si": 0.48, "share_of_its_oxygens_on_Hf": 0.67}, "Mg": {"effective_coordination_number": 3.8, "oxygen_bond_angstrom": 2.0, "share_of_its_oxygens_on_Si": 0.68, "share_of_its_oxygens_on_Hf": 0.32}}, "Si_O_Si_bridges": 40, "oxygens_on_one_Si": 16, "O_O_bonds": 0}, "structure_from_the_learned_potentials": {"cell_angstrom": [10.5, 10.5, 29.0], "elements": "Si O O O O O O Si O Si O O Si O Si Si O O O O O O O Si O Si Si Si O Si O O Si O Si O O O Si Si O O O O O O Si Si O O O O O O Si Si O O O O O Si Si O O O O Si O Si O Si O Hf Hf O Hf Hf Hf O O Hf Hf O O Hf Hf O Hf O O O O O O O Hf O Hf Hf O O O Hf O O O O O O Hf O O Hf O O O Hf O O O Hf O O O Hf O Hf O O O O O O O Hf Hf O Hf Hf O O O O Mg O Mg Ca Ca O Mg Ca O O O O O Ca O O O O Mg Ca Mg Ca Mg O", "tags": "000101010101000101100110101010011100000101101001111000110010110010111110122221212221221211212122211112212211221111111222222112211121212112212111111111111111111111111111", "positions_angstrom": [[4.192, 7.309, 6.18], [10.113, 2.678, 6.856], [5.676, 0.878, 5.058], [4.819, 2.354, 12.975], [7.445, 2.252, 6.564], [2.004, 8.711, 14.046], [2.158, 2.069, 6.335], [0.411, 8.657, 14.787], [2.629, 6.923, 5.953], [2.692, 10.045, 13.168], [1.363, 6.406, 8.281], [2.273, 5.948, 10.73], [7.486, 5.762, 8.515], [6.693, 7.176, 8.402], [5.198, 10.013, 5.877], [8.798, 0.207, 9.648], [8.448, 8.192, 6.314], [7.794, 5.374, 10.037], [10.046, 7.449, 14.18], [10.499, 6.681, 5.913], [5.989, 3.708, 5.19], [9.973, 1.322, 17.836], [7.904, 0.542, 10.902], [3.377, 1.341, 7.13], [1.412, 8.35, 10.107], [1.363, 6.176, 6.653], [0.567, 9.431, 10.982], [5.959, 2.256, 5.941], [7.706, 9.067, 16.378], [1.162, 3.162, 7.016], [6.44, 9.789, 6.899], [9.799, 3.878, 10.667], [1.209, 6.78, 9.823], [10.388, 0.003, 9.949], [8.837, 1.728, 7.161], [5.156, 6.067, 5.821], [8.263, 9.516, 8.717], [6.666, 4.734, 7.561], [5.213, 7.354, 9.018], [0.287, 3.06, 11.792], [4.788, 8.552, 5.274], [3.891, 2.686, 10.297], [4.732, 5.998, 9.802], [4.737, 2.256, 7.041], [2.704, 0.758, 14.208], [1.644, 3.34, 8.572], [6.424, 5.077, 5.967], [4.917, 3.094, 11.549], [9.856, 8.859, 11.87], [4.179, 7.083, 12.224], [1.681, 10.193, 11.906], [8.926, 6.031, 7.831], [8.643, 1.626, 8.769], [3.774, 10.405, 6.547], [1.678, 5.339, 16.416], [9.187, 5.368, 10.885], [4.245, 7.67, 7.778], [7.83, 5.786, 5.466], [4.794, 3.747, 15.762], [1.404, 4.589, 6.33], [5.176, 8.468, 10.243], [5.186, 8.428, 11.905], [8.938, 6.659, 6.321], [8.978, 0.225, 6.549], [4.188, 9.521, 12.675], [2.813, 1.052, 8.628], [10.214, 6.441, 10.288], [2.449, 2.335, 9.638], [1.419, 2.285, 10.899], [3.832, 5.871, 11.154], [6.414, 3.251, 11.092], [8.029, 9.513, 7.106], [0.696, 1.497, 20.128], [9.484, 1.428, 23.515], [4.236, 9.262, 22.414], [0.737, 7.823, 23.938], [5.985, 1.427, 23.516], [7.452, 2.95, 18.502], [9.484, 6.678, 23.514], [2.421, 9.152, 18.422], [2.486, 8.145, 22.122], [7.734, 9.265, 22.417], [2.485, 6.674, 23.511], [1.955, 3.961, 17.342], [0.732, 5.382, 23.881], [0.735, 4.011, 22.412], [7.747, 8.199, 18.373], [7.73, 5.384, 23.887], [2.312, 0.184, 19.81], [0.704, 9.452, 20.222], [7.736, 2.577, 23.941], [0.858, 8.544, 16.328], [5.985, 2.897, 22.126], [7.606, 6.755, 19.825], [7.736, 7.826, 23.942], [4.234, 7.823, 23.94], [7.733, 4.014, 22.415], [4.246, 9.896, 20.143], [8.641, 0.297, 16.161], [6.192, 0.359, 19.9], [7.826, 9.477, 20.249], [2.485, 2.895, 22.12], [4.233, 2.574, 23.94], [4.414, 8.501, 18.308], [7.73, 0.135, 23.89], [9.473, 0.175, 21.93], [0.225, 5.109, 15.718], [7.558, 1.928, 16.827], [0.737, 2.573, 23.939], [2.48, 0.17, 21.929], [9.384, 5.533, 19.758], [4.362, 6.925, 19.547], [0.431, 6.815, 19.901], [0.656, 2.797, 18.551], [2.46, 1.495, 18.266], [9.288, 6.78, 17.887], [9.476, 9.359, 18.262], [0.735, 9.261, 22.413], [9.484, 8.149, 22.126], [5.98, 0.174, 21.93], [0.732, 0.132, 23.882], [4.235, 4.012, 22.413], [2.482, 5.42, 21.928], [5.647, 1.948, 18.93], [7.667, 0.73, 14.563], [5.985, 6.675, 23.514], [5.979, 5.424, 21.928], [5.847, 5.576, 19.842], [9.32, 4.045, 18.199], [7.661, 4.232, 20.282], [4.235, 0.132, 23.885], [4.141, 4.546, 11.999], [5.986, 8.148, 22.126], [6.103, 4.517, 18.103], [9.472, 5.424, 21.929], [5.812, 5.432, 16.145], [9.568, 0.266, 19.757], [9.484, 2.899, 22.126], [2.485, 1.425, 23.513], [0.597, 8.022, 18.322], [4.234, 5.381, 23.884], [4.209, 9.018, 16.385], [4.301, 4.271, 20.229], [0.587, 4.153, 20.12], [10.442, 5.486, 13.791], [2.664, 5.595, 15.154], [8.552, 7.63, 12.702], [2.419, 5.651, 19.747], [4.102, 3.154, 17.966], [7.536, 4.842, 15.555], [8.113, 2.516, 10.857], [8.879, 0.187, 12.864], [10.162, 10.118, 14.779], [0.969, 4.031, 12.886], [6.661, 8.341, 12.522], [7.966, 1.509, 19.843], [9.598, 2.161, 12.371], [6.523, 2.62, 14.635], [6.111, 9.562, 18.404], [8.94, 5.721, 12.428], [1.824, 6.464, 17.594], [5.316, 6.858, 14.876], [9.076, 5.277, 16.618], [2.419, 10.332, 16.297], [5.969, 8.484, 15.707], [3.082, 3.299, 14.006], [3.503, 7.155, 14.298], [6.062, 7.17, 17.485]]}, "structure_after_r2SCAN": {"cell_angstrom": [10.5, 10.5, 29.0], "elements": "Si O O O O O O Si O Si O O Si O Si Si O O O O O O O Si O Si Si Si O Si O O Si O Si O O O Si Si O O O O O O Si Si O O O O O O Si Si O O O O O Si Si O O O O Si O Si O Si O Hf Hf O Hf Hf Hf O O Hf Hf O O Hf Hf O Hf O O O O O O O Hf O Hf Hf O O O Hf O O O O O O Hf O O Hf O O O Hf O O O Hf O O O Hf O Hf O O O O O O O Hf Hf O Hf Hf O O O O Mg O Mg Ca Ca O Mg Ca O O O O O Ca O O O O Mg Ca Mg Ca Mg O", "tags": "000101010101000101100110101010011100000101101001111000110010110010111110122221212221221211212122211112212211221111111222222112211121212112212111111111111111111111111111", "positions_angstrom": [[4.192, 7.309, 6.18], [10.113, 2.678, 6.856], [5.676, 0.878, 5.058], [4.637, 2.111, 12.775], [7.445, 2.252, 6.564], [1.851, 8.467, 13.937], [2.158, 2.069, 6.335], [0.29, 8.316, 14.673], [2.629, 6.923, 5.953], [2.531, 9.852, 13.142], [1.363, 6.406, 8.281], [2.255, 5.753, 10.653], [7.486, 5.762, 8.515], [6.693, 7.176, 8.402], [5.198, 10.013, 5.877], [8.822, 0.198, 9.639], [8.448, 8.192, 6.314], [7.755, 5.318, 10.012], [9.863, 7.224, 13.994], [10.499, 6.681, 5.913], [5.989, 3.708, 5.19], [9.633, 0.756, 17.617], [8.023, 0.511, 10.959], [3.377, 1.341, 7.13], [1.442, 8.227, 10.179], [1.363, 6.176, 6.653], [0.486, 9.298, 10.916], [5.959, 2.256, 5.941], [7.438, 8.486, 16.069], [1.162, 3.162, 7.016], [6.44, 9.789, 6.899], [9.791, 3.805, 10.552], [1.209, 6.668, 9.834], [10.415, -0.087, 9.87], [8.837, 1.728, 7.161], [5.156, 6.067, 5.821], [8.263, 9.516, 8.717], [6.666, 4.734, 7.561], [5.213, 7.354, 9.018], [0.303, 3.06, 11.692], [4.788, 8.552, 5.274], [3.905, 2.743, 10.166], [4.725, 5.979, 9.771], [4.737, 2.256, 7.041], [2.554, 0.519, 14.232], [1.644, 3.34, 8.572], [6.424, 5.077, 5.967], [4.884, 3.017, 11.475], [9.72, 8.731, 11.727], [4.022, 7.01, 12.138], [1.444, 10.118, 11.966], [8.926, 6.031, 7.831], [8.643, 1.626, 8.769], [3.774, 10.405, 6.547], [1.431, 4.842, 16.289], [9.155, 5.279, 10.825], [4.245, 7.67, 7.778], [7.83, 5.786, 5.466], [4.536, 3.163, 15.567], [1.404, 4.589, 6.33], [5.206, 8.433, 10.277], [5.022, 8.319, 11.92], [8.938, 6.659, 6.321], [8.978, 0.225, 6.549], [4.02, 9.446, 12.594], [2.813, 1.052, 8.628], [10.207, 6.353, 10.287], [2.453, 2.334, 9.604], [1.44, 2.218, 10.875], [3.809, 5.765, 11.105], [6.411, 3.164, 11.132], [8.029, 9.513, 7.106], [0.372, 0.861, 19.891], [9.149, 0.774, 23.257], [3.901, 8.607, 22.156], [0.403, 7.168, 23.68], [5.65, 0.772, 23.257], [7.115, 2.315, 18.286], [9.149, 6.023, 23.256], [2.177, 8.594, 18.158], [2.151, 7.49, 21.863], [7.399, 8.61, 22.159], [2.151, 6.02, 23.253], [1.632, 3.422, 17.158], [0.397, 4.727, 23.622], [0.4, 3.356, 22.154], [7.429, 7.578, 18.074], [7.395, 4.73, 23.629], [2.025, -0.436, 19.566], [0.399, 8.817, 19.937], [7.401, 1.922, 23.683], [0.711, 7.946, 16.161], [5.651, 2.242, 21.868], [7.284, 6.125, 19.545], [7.402, 7.171, 23.684], [3.9, 7.168, 23.682], [7.399, 3.36, 22.157], [3.938, 9.249, 19.921], [8.384, -0.256, 16.015], [5.843, -0.302, 19.635], [7.489, 8.829, 19.966], [2.15, 2.24, 21.862], [3.898, 1.919, 23.682], [4.134, 7.819, 17.932], [7.395, -0.52, 23.632], [9.138, -0.479, 21.672], [-0.003, 4.724, 15.536], [7.158, 1.247, 16.636], [0.403, 1.918, 23.681], [2.146, -0.484, 21.671], [9.052, 4.926, 19.515], [4.066, 6.298, 19.231], [0.092, 6.196, 19.684], [0.347, 2.196, 18.342], [2.154, 0.919, 18.046], [8.997, 6.19, 17.642], [9.155, 8.784, 17.977], [0.401, 8.606, 22.155], [9.149, 7.494, 21.868], [5.646, -0.481, 21.672], [0.397, -0.523, 23.624], [3.9, 3.357, 22.154], [2.147, 4.766, 21.67], [5.305, 1.317, 18.709], [7.68, 0.279, 14.312], [5.65, 6.02, 23.256], [5.644, 4.769, 21.67], [5.532, 4.946, 19.593], [9.006, 3.426, 17.966], [7.334, 3.593, 20.039], [3.901, -0.523, 23.627], [4.168, 4.464, 11.965], [5.651, 7.493, 21.868], [5.807, 3.894, 17.869], [9.138, 4.77, 21.671], [5.586, 4.833, 15.884], [9.237, -0.347, 19.516], [9.15, 2.244, 21.868], [2.15, 0.771, 23.254], [0.293, 7.449, 18.136], [3.9, 4.726, 23.626], [3.918, 8.248, 15.959], [3.974, 3.645, 19.973], [0.263, 3.526, 19.897], [10.278, 5.293, 13.672], [2.512, 5.166, 15.137], [8.389, 7.533, 12.614], [2.113, 5.031, 19.526], [3.804, 2.561, 17.71], [7.299, 4.161, 15.339], [8.114, 2.467, 10.916], [9.254, 0.18, 12.848], [10.16, 9.812, 14.838], [0.992, 4.063, 12.735], [6.398, 8.165, 12.756], [7.629, 0.86, 19.604], [9.629, 2.229, 12.386], [6.288, 2.015, 14.433], [5.762, 8.945, 18.089], [8.804, 5.578, 12.347], [1.579, 5.934, 17.486], [5.128, 6.201, 14.577], [8.818, 4.641, 16.401], [2.147, 9.891, 16.157], [5.84, 7.935, 15.091], [2.94, 3.047, 13.872], [3.293, 6.871, 14.528], [5.795, 6.536, 17.208]]}, "run_times": ["melt and quench of 2 cells with the learned potential PET-MAD, 64 runs (168 atoms): 3,122 to 6,261 s each on 4 vCPUs (AMD EPYC, Intel Xeon).", "r²SCAN relaxation, 127 runs (168 atoms): 114 to 1,164 s each on 16 vCPUs (AMD EPYC, Intel Xeon).", "HSE06 single point, 4 runs (168 atoms): 612 to 856 s each on 16 vCPUs (AMD EPYC, Intel Xeon)."]}